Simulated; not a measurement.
{"formula": "La2BeSb4", "space_group": "P-4m2", "property": "optical response and colour of a metal", "method": {"name": "r²SCAN+rVV10", "program": "dft", "known_error": "In our tests on 21 metals, its reflectance near 633 nm missed the measured one by 4 percentage points in the median, but by 19 to 28 in copper, TiN and AuAl₂, and in an earlier test by 38 in VN."}, "notes": ["The spectrum is that of independent particles, without local fields or spin–orbit coupling. The free electrons' damping isn't calculated, but taken as 0.1 eV. The transitions between bands are smeared by 0.1 eV, and their lifetimes, which would smooth peaks and dips, are left out.", "A reflectance is a flat surface's at normal incidence, and the colour is that of its mirror reflection in daylight. They and ε are means over polarisations. The film is free-standing and has that mean ε, and the sunlight is AM1.5G. The sphere is far smaller than the wavelength, and a value for a range is a mean over photon energy. The dip is the lowest clear local minimum from 390 to 750 nm, and its place is only rough.", "r²SCAN+rVV10 misplaces the f levels of La, so the transitions from or to them are unreliable.", "The lowest plasmon is taken as the first energy at which ε₁ rises through zero with an ε₂ under 2, or under 5 if that zero is sharp. The strongest peak of energy loss can lie far higher. Over 8 eV ε₁ often grazes zero, so the plasmon can be many eV wide, and another zero could have counted. Its energy hasn't been tested against measurement."], "structure": {"cell": {"a": 4.356, "c": 10.028}, "sites": [["La", "2g", 0, 0.5, 0.2396], ["Be", "1a", 0, 0, 0], ["Sb", "1c", 0.5, 0.5, 0.5], ["Sb", "1d", 0, 0, 0.5], ["Sb", "2g", 0, 0.5, 0.8714]], "relaxed_in": "r²SCAN+rVV10", "starting_structure": "a guess, made by putting other elements into another crystal's structure, and relaxing or resizing it with learned potentials"}, "values": {"unscreened_plasma_energy_of_free_electrons_eV": 4.35, "least_unscreened_plasma_energy_over_polarisations_eV": 1.63, "polarisation_of_plasmon_and_onset": "across c", "lowest_plasmon_eV": 14.46, "interband_onset_eV": null, "reflectance_percent": {"450 nm": 42, "550 nm": 43, "633 nm": 44, "650 nm": 43}, "permittivity_at_633_nm": {"ε1": 5.1, "ε2": 13}, "dip_in_reflectance": {"wavelength_nm": 500, "reflectance_percent": 41}, "interband_ε2": {"0.5 eV": 26, "0.75 eV": 21, "1 eV": 16, "1.25 eV": 12, "1.5 eV": 11, "2 eV": 13, "3 eV": 14, "5 eV": 9.3}, "colour_CIELAB": {"L*": 71, "a*": 2, "b*": 1, "C*": 2}, "sunlight_absorbed_by_an_opaque_piece_percent": 50, "daylight_through_a_10_nm_film_percent": 35, "width_of_hyperbolic_range_eV": 0.56, "absorption_of_a_small_sphere_in_water_um2_per_um3": {"400 to 700 nm": 14, "700 to 1350 nm": 7.3}, "mean_interband_ε2_from_800_to_2500_nm": 16}, "ground_state": {"method": "r²SCAN+rVV10", "program": "dft", "energy_above_hull_meV_per_atom": 0, "magnetic_order": "none"}, "notes_on_the_results": {"notes": ["The free electrons' plasma energy is 4.35 eV (5.2 across c and 1.6 along c). The plasmon is given for light polarised across c, where the crystal conducts best. That polarisation's ε₁ first rises through zero at 1.66 eV, but with an ε₂ of 11 that is too damped to count as a plasmon. The lowest zero that is sharp, or has little loss, is the plasmon at 14.46 eV.", "Up to 8 eV, the mean ε₂ of the transitions between bands has a local peak of 16 at 3.6 eV. For light polarised across c, the ε₂ of the transitions between bands is already over 1 at 0.3 eV, the lowest energy that is looked at, so no onset is given. A clear window, in which it stays under 1 just above the plasmon, is looked for only where the plasmon lies under 5 eV.", "At 633 nm, depending on the polarisation, it reflects 47% across c and 38% along c, a contrast of 10 points by the unrounded values.", "The absorption of a small sphere of it in water has no strong, clear peak between 0.5 and 5 eV, but rises to 58 μm² per μm³ by 5 eV. The sphere's plasmon needs ε₁ near −3.5 and a small ε₂.", "From 0.56 eV to 1.12 eV the crystal is hyperbolic: ε₁ is negative for one polarisation and positive for another, and in both larger in size than ε₂. The loss matters least at 0.68 eV, where ε is −49 + 35i across c and 13 + 11i along c. Its lower end is set by the positive ε₁, and just beyond it ε is 11 + 11i along c. Its upper end is set by the negative ε₁, and just beyond it ε is −17 + 17i across c."]}, "run_times": {"this_property": ["r²SCAN+rVV10 single point with independent-particle optics (7 atoms, 294 k-points, 147-point k-mesh for the optics, 120 bands, k·p interpolation between the k-points): 1.9 min on 4 vCPUs (Intel Xeon)."]}}